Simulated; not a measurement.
{"formula": "AlP", "space_group": "F-43m", "property": "a dopant's or impurity's charge states, levels and formation energy", "of": {"defect": "Gd on Al's site"}, "series": ["Guests on Al's site in AlP (F-43m)", "Gd on Al's site in different crystals"], "results": {"r²SCAN": {"method": {"name": "r²SCAN supercell at one k-point, searched from several starting structures in PBEsol, corrected for its size, and set against HSE06's band edges, with the 4f electrons of Gd held in the core, as many as Gd³⁺ has", "program": "VASP 6.6.1 for the supercells and the alignment of the band edges, and our DFT code for the host's permittivities, gap in HSE06 and competing phases, with our own scripts for the search, the relaxations and the size correction", "known_error": "As it's run here, against 16 measured levels of s and p elements on a site (12 in Si or Ge), this method was 0.09 eV off on average, or 7% of the gap (34% at worst), where guessing mid-gap is 31% off. That passed our mark. It gave no value for 2 more. The tests of the method as it's run here weren't blind: the calculation, and our rules for which values count, were refined after results on those cases had been seen, though nothing was fitted to them. Any level at which the 4f shell of Gd gains or loses an electron is missing, and so is any charge that needs one. Localised holes have come out as much as 0.8 eV too deep, which for Zn in Ga₂O₃ was 108% of the measured depth. Formation energies were checked only for 8 interstitial 3d metals in Si, and were 0.43 eV (16%) from measured ones on average, and mostly too low.", "formation_energies": "They are VASP's, all raised by 0.07 eV, which is our DFT code's difference from it on single points at a charge of 0, each with its own elements. That is because VASP's PAW files here are lighter."}, "values": {"host_band_gap_in_HSE06_eV": 2.28, "stable_charges": [1, 0], "further_charges_may_be_stable": true, "transition_levels": [{"charges": "+1/0", "rests_on": "the carrier's orbital in the distorted cell without it, which avoids self-interaction", "above_valence_band_eV": 0.38, "below_conduction_band_eV": 1.9, "kind": "hole localised at the defect"}], "formation_energy_with_fermi_level_at_valence_band_top_eV": {"+1": 2.02, "0": 2.4}, "formation_energy_with_fermi_level_in_mid_gap_eV": 2.4, "growth_for_these_energies": {"favours_the_defect": "most", "chemical_potentials_from_elements_at_0_K_eV": {"Gd": -3.63, "Al": -1.43}, "in_equilibrium_with": ["solid GdP from the Materials Project"]}, "unpaired_electrons_outside_4f_shells": {"+1": 1, "0": 0}}, "bader_charges": {"method": "Bader's partition of r²SCAN's density in our DFT code, on VASP's structures and spins, in units of e. They are usually much smaller than formal charges.", "by_the_cell's_charge": {"0": {"guest": 1.69, "atom_that_it_replaces": 2.21, "nearest_neighbours": [{"element": "P", "count": 4, "mean_charge": -2.1, "in_the_perfect_crystal": -2.21}]}}}, "second_code": {"method": "Our DFT code repeated the stable states in r²SCAN as single points on VASP's structures and spins, with its own PAW files and its own energies of the elements. It then searched each for a lower electronic state, with the spin free and the atoms held. The structures, the band edges, any change in a larger supercell and any hydrogen-like estimate are taken from the first calculation, so those aren't checked. For a localised carrier only the closed shell at its structure was repeated, since its energy is taken from that.", "levels_above_valence_band": {"(+1/0)": {"VASP_eV": 0.38, "dft_eV": 0.38, "difference_as_percent_of_the_gap": 0.0}}, "formation_energy_from_the_elements_in_mid_gap": {"VASP_eV": 0.14, "dft_eV": 0.2, "difference_as_percent": 51.1}, "search_by_charge": {"0": "It found no state more than 0.05 eV lower."}}}, "HSE06": {"method": {"name": "HSE06 supercell at one k-point, with the atoms relaxed from where r²SCAN left them after a search in PBEsol, and corrected for its size, with the 4f electrons of Gd held in the core, as many as Gd³⁺ has", "program": "Our DFT code, after the semilocal runs in VASP 6.6.1, with our own scripts for the search, the relaxations and the size correction", "known_error": "As it's run here, against 18 measured levels of s and p elements on a site (13 in Si or Ge), this method was 0.08 eV off on average, or 9% of the gap (36% at worst), and mostly too high, where guessing mid-gap is 32% off. That passed our mark. The tests of the method as it's run here weren't blind: the calculation, and our rules for which values count, were refined after results on those cases had been seen, though nothing was fitted to them. Any level at which the 4f shell of Gd gains or loses an electron is missing, and so is any charge that needs one. It usually binds a localised hole less deeply than the study in r²SCAN does."}, "values": {"host_band_gap_eV": 2.28, "stable_charges": [2, 1, 0], "transition_levels": [{"charges": "+2/+1", "above_valence_band_eV": 0.09, "below_conduction_band_eV": 2.2}, {"charges": "+1/0", "above_valence_band_eV": 0.23, "below_conduction_band_eV": 2.05}], "capture_of_a_carrier": {"charge_before": 1, "captures": "electron", "zero_phonon_line_eV": 2.05, "relaxation_energy_eV": 0.47, "mean_phonon_energy_meV": 30, "huang_rhys_factor": null, "classical_barrier_to_nonradiative_capture_eV": 1.34, "emission_peak_if_radiative_eV": 1.58, "emission_width_at_300_K_eV": 0.39}}}, "DD-RSH-CAM": {"method": {"name": "DD-RSH-CAM supercell at one k-point, with the atoms relaxed from where r²SCAN left them after a search in PBEsol, and corrected for its size, with the 4f electrons of Gd held in the core, as many as Gd³⁺ has", "program": "Our DFT code, after the semilocal runs in VASP 6.6.1, with our own scripts for the search, the relaxations and the size correction", "known_error": "As it's run here, against 16 measured levels of s and p elements on a site (13 in Si or Ge), this method was 0.10 eV off on average, or 10% of the gap (42% at worst), and mostly too high, where guessing mid-gap is 31% off. That passed our mark. It gave no value for 2 more. The tests of the method as it's run here weren't blind: the calculation, and our rules for which values count, were refined after results on those cases had been seen, though nothing was fitted to them. Any level at which the 4f shell of Gd gains or loses an electron is missing, and so is any charge that needs one. Localised holes have come out over 1 eV too deep, which for Li in MgO is over 150% of the measured depth."}, "values": {"host_band_gap_eV": 2.49, "stable_charges": [2, 1, 0], "transition_levels": [{"charges": "+2/+1", "above_valence_band_eV": 0.24, "below_conduction_band_eV": 2.25}, {"charges": "+1/0", "above_valence_band_eV": 0.39, "below_conduction_band_eV": 2.1}], "capture_of_a_carrier": {"charge_before": 1, "captures": "electron", "zero_phonon_line_eV": 2.1, "relaxation_energy_eV": 0.47, "mean_phonon_energy_meV": 30, "huang_rhys_factor": null, "classical_barrier_to_nonradiative_capture_eV": 1.39, "emission_peak_if_radiative_eV": 1.63, "emission_width_at_300_K_eV": 0.39}}}}, "formation_energy_from_the_elements_in_mid_gap": {"about": "The guest comes from its element at 0 K, and any atom that it replaces returns to its own, so no compound limits their chemical potentials. The Fermi level is in the middle of HSE06's gap, and each method has its own lowest charge there. The elements have r²SCAN's structures and magnetic orders in each method, but for weak moments and moves worth under 0.05 eV, and any change that r²SCAN found in a larger supercell is added in each. Unless it's noted otherwise, the r²SCAN and rev-vdW-DF2 values are VASP's, shifted by our DFT code's difference from it on single points in r²SCAN. The HSE06 value comes from the same code and supercells as its levels, with no dispersion forces. The rev-vdW-DF2 value comes from single points in VASP on r²SCAN's structures and spins, at each charge within 0.5 eV of the lowest in r²SCAN. HSE06's and rev-vdW-DF2's formation energies haven't been checked against measurements. The 4f electrons of Gd are held in the core, in the metal too, which may move all these values alike by some tenths of an eV.", "r²SCAN": {"program": "VASP, shifted towards our DFT code", "charge": 0, "energy_eV": 0.2}, "HSE06": {"program": "our DFT code", "charge": 0, "energy_eV": 0.25, "by_charge_with_fermi_level_at_valence_band_top_eV": {"+2": -0.07, "+1": 0.02, "0": 0.25}}, "rev-vdW-DF2": {"program": "VASP, shifted towards our DFT code", "charge": 0, "energy_eV": 0.51}, "agreement": {"on_the_sign": "they agree", "spread_eV": 0.31, "spread_as_percent_of_the_mean_size": 97}}, "explaining_quantities": {"about": "These are for the first supercell, and the charges that came out stable, except those whose energy is only an estimate. Each functional relaxes from the last one's structure, and stops once it's predicted to gain under 8 meV more (16 in r²SCAN, after its first step), so distances may be a few hundredths of an Å off its own minimum, or still the last one's. One k-point can split bonds that should be equal, by as much as 6% for a soft centre in a narrow gap, and so a splitting of that size doesn't show a real distortion. A guest's move off its site may be false too. Orbitals are Kohn–Sham ones at the supercell's one k-point, which misses the band edges, and count from that functional's own valence-band top with no correction for the cell's charge, so they aren't transition levels. The nearest atoms needn't all be bonded.", "host_band_edges_on_r²SCAN's_structure_with_the_mean_potentials_aligned": {"r²SCAN": {"valence_band_top_eV": 0.0, "conduction_band_bottom_eV": 1.93}, "HSE06": {"valence_band_top_eV": -0.3, "conduction_band_bottom_eV": 1.98}}, "host_static_permittivity_in_r²SCAN_principal_values": [9.5, 9.5, 9.5], "r²SCAN": {"moments_and_shares": "within VASP's atomic spheres", "nearest_atoms_of_the_replaced_atom_Å": {"P": [2.37, 2.37, 2.37, 2.37]}, "by_charge": {"+1": {"nearest_atoms_Å": {"P": [2.64, 2.64, 2.71, 2.72]}, "guest_off_its_site_Å": 0.58, "largest_move_of_a_host_atom_Å": 0.56, "percent_of_the_trapped_carrier_on_the_guest": 30}, "0": {"nearest_atoms_Å": {"P": [2.63, 2.63, 2.65, 2.68]}, "guest_off_its_site_Å": 0.2, "largest_move_of_a_host_atom_Å": 0.36, "the_cell's_moment_μB": 0, "highest_filled_orbital": {"eV": 0.03, "percent_on_the_guest": 25}, "lowest_empty_orbital": {"eV": 2.43, "percent_on_the_guest": 28}}}}, "HSE06": {"moments_and_shares": "Hirshfeld's and Voronoi's, in our DFT code", "nearest_atoms_of_the_replaced_atom_Å": {"P": [2.37, 2.37, 2.37, 2.37]}, "by_charge": {"+2": {"nearest_atoms_Å": {"P": [2.73, 2.74, 2.8, 2.8]}, "guest_off_its_site_Å": 0.94, "largest_move_of_a_host_atom_Å": 0.76, "the_cell's_moment_μB": 0, "highest_filled_orbital": {"eV": -0.16, "percent_on_the_guest": 0}, "lowest_empty_orbital": {"eV": 1.11, "percent_on_the_guest": 8}}, "+1": {"nearest_atoms_Å": {"P": [2.66, 2.66, 2.69, 2.71]}, "guest_off_its_site_Å": 0.61, "largest_move_of_a_host_atom_Å": 0.58, "the_cell's_moment_μB": 1, "moment_on_the_guest_μB": 0.12, "highest_filled_orbital": {"eV": 0.01, "percent_on_the_guest": 7}, "lowest_empty_orbital": {"eV": 0.91, "percent_on_the_guest": 11}}, "0": {"nearest_atoms_Å": {"P": [2.62, 2.62, 2.65, 2.66]}, "guest_off_its_site_Å": 0.18, "largest_move_of_a_host_atom_Å": 0.35, "the_cell's_moment_μB": 0, "highest_filled_orbital": {"eV": -0.04, "percent_on_the_guest": 9}, "lowest_empty_orbital": {"eV": 2.81, "percent_on_the_guest": 6}}}}, "DD-RSH-CAM": {"moments_and_shares": "Hirshfeld's and Voronoi's, in our DFT code", "nearest_atoms_of_the_replaced_atom_Å": {"P": [2.37, 2.37, 2.37, 2.37]}, "by_charge": {"+2": {"nearest_atoms_Å": {"P": [2.74, 2.74, 2.8, 2.8]}, "guest_off_its_site_Å": 0.94, "largest_move_of_a_host_atom_Å": 0.77, "the_cell's_moment_μB": 0, "highest_filled_orbital": {"eV": -0.17, "percent_on_the_guest": 0}, "lowest_empty_orbital": {"eV": 1.39, "percent_on_the_guest": 9}}, "+1": {"nearest_atoms_Å": {"P": [2.67, 2.66, 2.7, 2.72]}, "guest_off_its_site_Å": 0.62, "largest_move_of_a_host_atom_Å": 0.59, "the_cell's_moment_μB": 1, "moment_on_the_guest_μB": 0.12, "highest_filled_orbital": {"eV": 0.02, "percent_on_the_guest": 7}, "lowest_empty_orbital": {"percent_on_the_guest": 11}}, "0": {"nearest_atoms_Å": {"P": [2.63, 2.63, 2.67, 2.67]}, "guest_off_its_site_Å": 0.19, "largest_move_of_a_host_atom_Å": 0.36, "the_cell's_moment_μB": 0, "highest_filled_orbital": {"eV": -0.02, "percent_on_the_guest": 9}, "lowest_empty_orbital": {"eV": 3.02, "percent_on_the_guest": 6}}}}}, "structure": {"host": {"relaxed_in": "r²SCAN", "relaxed_by": "our DFT code", "cell": {"a": 5.478}, "sites": [["Al", "4a", 0, 0, 0], ["P", "4c", 0.25, 0.25, 0.25]], "starting_structure": "a measured one from the Crystallography Open Database"}, "defect_in_r²SCAN": {"supercell_vectors_Å": [[-8.218, 0.0, 8.218], [0.0, 8.218, 8.218], [-8.218, 8.218, 0.0]], "the_16_nearest_atoms_from_the_guest_by_charge_Å": {"+1": [["P", -1.76, -1.0, 1.7], ["P", 1.7, -1.0, -1.76], ["P", 1.35, 1.93, 1.34], ["P", -1.38, 1.9, -1.37], ["Al", 2.84, -2.21, -0.05], ["Al", -0.05, -2.21, 2.85], ["Al", -0.01, -2.2, -2.9], ["Al", -2.9, -2.2, -0.01], ["Al", 2.71, 0.59, 2.72], ["P", 1.31, -3.41, 1.31], ["P", -1.37, -3.42, -1.37], ["Al", -2.76, 0.58, -2.76], ["Al", 2.81, 0.73, -2.86], ["Al", -2.86, 0.72, 2.81], ["Al", -0.03, 3.29, 2.67], ["Al", 2.67, 3.29, -0.03]], "0": [["P", 1.53, -1.38, -1.62], ["P", -1.62, -1.38, 1.53], ["P", 1.45, 1.68, 1.45], ["P", -1.5, 1.65, -1.5], ["Al", -0.06, -2.62, 2.76], ["Al", 2.76, -2.61, -0.06], ["Al", -2.84, -2.61, -0.04], ["Al", -0.04, -2.61, -2.84], ["Al", 2.73, 0.19, 2.72], ["Al", -2.83, 0.19, 2.73], ["Al", 2.74, 0.19, -2.83], ["Al", -2.8, 0.18, -2.8], ["Al", -0.05, 2.94, 2.7], ["Al", 2.7, 2.94, -0.05], ["Al", -0.04, 2.92, -2.78], ["Al", -2.78, 2.93, -0.04]]}}}, "notes": {"on all the methods": ["Charges from +2 to −2 were calculated, in a supercell of 54 atoms whose images lie 11.6 Å apart. There, at one mean-value k-point, away from Γ, VASP relaxed 39 defect structures with PBEsol, and then, with r²SCAN, the best at each charge that the defect held. A relaxation stops, often at its first step in the second functional, once it is predicted to gain under 4 meV more in the first or 8 meV in the second (16 after its first step), and that gain is counted. One that runs out of steps may have up to 50 meV left. The size correction (after Kumagai and Oba) uses a static permittivity of 9.5. Of the structures in PBEsol, 20 began from random distortions, at charges of +2, +1 and 0. Where PBEsol left other forms near the best there, the lowest few were relaxed in r²SCAN too. Last, three in PBEsol began from the best structure of a nearby charge. That stage found no clearly lower state that is counted.", "With r²SCAN, VASP also ran the states that are stable or nearly so in a larger supercell, of 128 atoms whose images lie 15.5 Å apart, but at a charge of +2, a carrier that was held in the first cell didn't stay localised there by our test, which can be too strict. So they all keep the first cell's energies, of which that state's is less sure than usual.", "An electron that might trap itself beside it wasn't sought.", "Only the nearest neighbours are listed, so longer bonds may be left out.", "Every value leaves out spin–orbit coupling, which in r²SCAN narrows the host's gap by 0.02 eV (1%).", "The host was relaxed with its symmetry kept. On a coarser k-mesh that both codes took, VASP's gap with the supercell's PAW files differs from our DFT code's in HSE06 by +0.004 eV (+0.2%), and in DD-RSH-CAM by +0.014 eV (+0.6%).", "DD-RSH-CAM's share of exact exchange comes from the electronic permittivity in r²SCAN, and wasn't made self-consistent. Fitted to the screening in the random-phase approximation on r²SCAN's bands, its inverse range is 1.23 Å⁻¹.", "The search can still miss a lower structure. In 91 settled defects of a random sample, twelve further random starting structures at each charge that they held lowered the least energy at some Fermi level by over 0.1 eV in 11, in r²SCAN's first supercell. The median of those falls was 0.4 eV (17% of the gap), and the largest 1.9 eV. Counting unstable charges too, 27 of 424 states fell by over 0.1 eV. This record's values include no such further random structures.", "To scale any error here, 0.1 eV is 4.4% of this crystal's gap in HSE06. The tests and other runs of ours that the methods' notes cite mostly used earlier builds of the programs."], "on r²SCAN": ["Aligned by the mean electrostatic potential, HSE06's valence-band top lies 0.30 eV below r²SCAN's, and its conduction-band bottom 0.05 eV above r²SCAN's, whose gap is 1.93 eV with the supercell's settings. Unless it is said below, a deep level stays put while those edges move, so its depth changes by that edge's shift.", "At the level (+1/0) the hole is localised on and around one Gd (one with 4 P neighbours). Its energy is taken from the orbital that it empties, in the distorted cell with that orbital filled, since r²SCAN would spread it out, and moves with the valence-band top from r²SCAN to HSE06. In our tests holes that spread this far over their neighbours came out 0.2 to 0.3 eV too deep in a cell of the usual size.", "At a charge of 0, it has 4 P at 2.63 to 2.68 Å, where Al had 4 P at 2.37 Å. At a charge of +1 the defect has the localised hole. 30% of its orbital is on one Gd, with 52% in all on three P, up to 5.9 Å away. The Gd's 4 bonds to P, of 2.63 to 2.68 Å, lengthen by between 0.02 and 0.06 Å. The Gd moves 0.32 Å relative to those neighbours.", "The following capture's numbers are only for information, and aren't settled, since the carrier is loosely trapped, and in an earlier test in GaN such a one's emission came out 0.8 eV too low, or 23% of its gap. At a charge of +1 the defect can capture an electron from the conduction-band bottom, which frees 1.90 eV. The atoms then move, by 5.8 amu^½ Å in mass-weighted distance, and give 0.44 eV to phonons, so the emission peaks at 1.47 eV. Of that relaxation, 0.05 eV is the correction for the cell's size, mostly for the ions' polarisation beyond it. The motion and its forces are only those within the cell. By the forces that set off that motion, the phonons' mean energy is 30 meV, and so the Huang–Rhys factor is 15. That makes the band 0.27 eV wide at half its height in the cold, and 0.37 eV at 300 K. The two states' parabolas cross 1.2 eV up, which is the classical barrier to capture without light. Any error in HSE06's gap passes into these energies.", "The 4f electrons of Gd are held in the core, so any band edge, level or trapping that they would bring is left out.", "These further numbers aren't settled. A state at a charge of +2 isn't counted, since this method can't put a further, loosely held hole on the same footing as the trapped first one. If it is counted, then by r²SCAN's own states, at +2, +1, 0 and −2, without the trapped one, (+2/0) lies 0.25 eV above the valence-band top.", "With the Fermi level at the valence-band top, the formation energy is 8.47 eV at a charge of −2. By these runs that charge is never stable, and in a larger cell the defect may not keep it.", "The chemical potentials rest on energies at 0 K in r²SCAN, by our DFT code, of the elements, the host and any competing phases, each relaxed within its symmetry and searched for lower magnetic states in small cells. Those phases were picked from lists of known and predicted crystals by earlier calculations and learned potentials' estimates, so one may have been missed. Unmeasured cells that seem to be only the host with a little of the guest weren't counted.", "The formation energy depends only on the difference between the two chemical potentials, and other pairs may give the same.", "In our DFT code's runs too the 4f electrons of Gd were held in the core, which can put a potential that is counted from the metal some tenths of an eV off."], "on HSE06": ["Our DFT code then relaxed the perfect cell and five of the defect's structures in HSE06, on the same lattice. The perfect cell's atoms hardly moved. The valence-band top is the perfect cell's highest level, moved by HSE06's step from its k-point to the true top, and the gap of 2.3 eV is HSE06's by our DFT code.", "At each structure's end our DFT code searched for a lower electronic state, with the net spin free. The atoms were held in that search, so it can miss a state that is lower only once they have moved. For the states that count it found none more than 0.03 eV lower.", "As the Fermi level rises through the gap, the defect's charge goes from +2 to +1, then 0. (+2/+1) lies 0.09 eV above the valence-band top and 2.20 eV below the conduction-band bottom. (+1/0) lies 0.23 eV above the valence-band top and 2.05 eV below the conduction-band bottom. No negative state was found to be stable in the gap.", "Counting from the valence-band top, the study from r²SCAN's energies, in the same gap, has (+1/0) at 0.38 eV. That study's energy at a charge of +1 isn't plain r²SCAN's, whose self-interaction tends to spread a carrier. The trapped hole's energy is taken from its orbital, as calculated in the same structure without that carrier.", "At a charge of 0, it has 4 P at 2.62 to 2.66 Å, where Al had 4 P at 2.37 Å. At a charge of +1, with one unpaired electron and 73% of the atoms' spin on three P and one Gd, it has 4 P at 2.66 to 2.71 Å, where Al had 4 P at 2.37 Å, and lies 0.6 Å off the site. At a charge of +2, it has 4 P at 2.73 to 2.80 Å, where Al had 4 P at 2.37 Å, and lies 0.9 Å off the site, and 2 P atoms have moved 0.7 to 0.8 Å away from the defect's site.", "The defect's own relaxation in HSE06 gained 0.02 eV at +2, 0.01 eV at +1, 0.00 eV at 0 and 0.00 eV at −2. With self-interaction taken out, the study in r²SCAN traps a hole 0.38 eV from the valence-band top, at a charge of +1. Methods can differ by half an eV or more on such a carrier, even on one structure.", "At a charge of +1 the defect can capture an electron from the conduction-band bottom, which frees 2.05 eV. The atoms then move, by 6.3 amu^½ Å in mass-weighted distance, and give 0.47 eV to phonons, so the emission peaks at 1.58 eV. Of that relaxation, 0.05 eV is the correction for the cell's size, mostly for the ions' polarisation beyond it. The motion and its forces are only those within the cell. By the forces that set off that motion, the phonons' mean energy is 30 meV. That makes the band 0.28 eV wide at half its height in the cold, and 0.39 eV at 300 K. The two states' parabolas cross 1.3 eV up, which is the classical barrier to capture without light. Any error in HSE06's gap passes into these energies. Stiff modes rule the phonons' mean energy, and far softer ones the atoms' motion, so that Huang–Rhys factor can't be trusted. This isn't the light of a transition within Gd's own d or f shells, which wasn't calculated. This hybrid's light, as it's calculated here, wasn't checked against measurement.", "The 4f electrons of Gd are held in the core, so any band edge, level or trapping that they would bring is left out. That near the valence-band top, and at so high a charge, (+2/+1) may not lie in the gap at all, given the error of the correction for the cell's size.", "The charge +1 is stable by only 0.07 eV, which is within this method's error, so it may not be stable at all.", "This Gd has no valence electron left to give once the defect's charge is 0, so at +2 the further holes are on the host's atoms."], "on DD-RSH-CAM": ["Our DFT code then relaxed the perfect cell and five of the defect's structures in DD-RSH-CAM, on the same lattice. The perfect cell's atoms hardly moved. The valence-band top is the perfect cell's highest level, moved by DD-RSH-CAM's step from its k-point to the true top, and the gap of 2.5 eV is DD-RSH-CAM's by our DFT code. DD-RSH-CAM's share of exact exchange falls from 100% at short range to 14% at long range, which is the inverse of the crystal's electronic permittivity, and is half way between at 0.4 Å.", "At each structure's end our DFT code searched for a lower electronic state, with the net spin free. The atoms were held in that search, so it can miss a state that is lower only once they have moved. For the states that count it found none more than 0.03 eV lower.", "As the Fermi level rises through the gap, the defect's charge goes from +2 to +1, then 0. (+2/+1) lies 0.24 eV above the valence-band top and 2.25 eV below the conduction-band bottom. (+1/0) lies 0.39 eV above the valence-band top and 2.10 eV below the conduction-band bottom. No negative state was found to be stable in the gap.", "Counting from the valence-band top, the study from r²SCAN's energies, in HSE06's gap of 2.3 eV, has (+1/0) at 0.38 eV. That puts (+1/0) 1.90 eV below HSE06's conduction-band bottom. That study's energy at a charge of +1 isn't plain r²SCAN's, whose self-interaction tends to spread a carrier. The trapped hole's energy is taken from its orbital, as calculated in the same structure without that carrier.", "At a charge of 0, it has 4 P at 2.63 to 2.67 Å, where Al had 4 P at 2.37 Å. At a charge of +1, with one unpaired electron and 73% of the atoms' spin on three P and one Gd, it has 4 P at 2.66 to 2.72 Å, where Al had 4 P at 2.37 Å, and lies 0.6 Å off the site. At a charge of +2, it has 4 P at 2.74 to 2.80 Å, where Al had 4 P at 2.37 Å, and lies 0.9 Å off the site, and 2 P atoms have moved 0.8 Å away from the defect's site.", "The defect's own relaxation in DD-RSH-CAM gained 0.02 eV at +2, 0.01 eV at +1, 0.00 eV at 0 and 0.00 eV at −2. With self-interaction taken out, the study in r²SCAN traps a hole 0.38 eV from the valence-band top, at a charge of +1. Methods can differ by half an eV or more on such a carrier, even on one structure.", "At a charge of +1 the defect can capture an electron from the conduction-band bottom, which frees 2.10 eV. The atoms then move, by 6.3 amu^½ Å in mass-weighted distance, and give 0.47 eV to phonons, so the emission peaks at 1.63 eV. Of that relaxation, 0.05 eV is the correction for the cell's size, mostly for the ions' polarisation beyond it. The motion and its forces are only those within the cell. By the forces that set off that motion, the phonons' mean energy is 30 meV. That makes the band 0.28 eV wide at half its height in the cold, and 0.39 eV at 300 K. The two states' parabolas cross 1.4 eV up, which is the classical barrier to capture without light. Any error in DD-RSH-CAM's gap passes into these energies. Stiff modes rule the phonons' mean energy, and far softer ones the atoms' motion, so that Huang–Rhys factor can't be trusted. This isn't the light of a transition within Gd's own d or f shells, which wasn't calculated. This hybrid's light, as it's calculated here, wasn't checked against measurement.", "The 4f electrons of Gd are held in the core, so any band edge, level or trapping that they would bring is left out. That near the valence-band top, and at so high a charge, (+2/+1) may not lie in the gap at all, given the error of the correction for the cell's size.", "The charge +1 is stable by only 0.08 eV, which is within this method's error, so it may not be stable at all.", "This Gd has no valence electron left to give once the defect's charge is 0, so at +2 the further holes are on the host's atoms."]}, "run_times": ["HSE06 single point, with a search for lower states, in our DFT code, 2 runs (54 atoms): 106 to 133 s each on 8 vCPUs (AMD EPYC, Intel Xeon).", "HSE06 relaxation, with a search for lower states, in our DFT code, 6 runs (54 atoms): 72 to 784 s each on 8 vCPUs (AMD EPYC, Intel Xeon).", "HSE06 band edges of the host in our DFT code (2 atoms): 10 s on 16 vCPUs (Intel Xeon).", "DD-RSH-CAM single point, with a search for lower states, in our DFT code, 2 runs (54 atoms): 135 to 145 s each on 8 vCPUs (AMD EPYC, Intel Xeon).", "DD-RSH-CAM relaxation, with a search for lower states, in our DFT code, 6 runs (54 atoms): 93 to 992 s each on 8 vCPUs (AMD EPYC, Intel Xeon).", "DD-RSH-CAM band edges of the host in our DFT code (2 atoms): 15 s on 16 vCPUs (Intel Xeon).", "HSE06 single point of a reference in our DFT code, 2 runs (1 to 2 atoms): 11 to 19 s each on 8 vCPUs (AMD EPYC).", "r²SCAN single point, with a search for lower states, in our DFT code, 3 runs (54 atoms): 52 to 84 s each on 8 vCPUs (Intel Xeon).", "r²SCAN single point of a reference in our DFT code, 2 runs (1 to 2 atoms): 3 to 4 s each on 8 vCPUs (AMD EPYC)."]}